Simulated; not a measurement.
{"film": "amorphous In–Ga–Zn oxide (In:Ga:Zn = 3:2:1)", "defect": "an oxygen vacancy", "method": "Plane-wave PAW DFT in VASP 6.6.1, with the potentials In_d, Ga_d_GW, Zn, O and H, at 450 eV, in a periodic amorphous cell of about 72 metal atoms, made self-consistent at the one k-point (¼, ¼, ¼). Each run begins with a rough one in PBEsol, which in a charged cell gives a BRMIX warning, as it starts from neutral atoms. Every run is a single point at a structure that r²SCAN relaxed in our DFT code, in a cell that a learned potential had quenched. A defect's structure is a minimum from a search about one site. It needn't be the lowest there, nor its charge the stable one. The cell has one defect for about 100 O, and a uniform background cancels any charge. Its O are matched to the perfect film's by the least movement, which also names any vacant site, and a distance from the defect is from the nearest of that site and its H. The O K edge is the absorption of X-rays by one O's 1s electron, in the dipole approximation, as the mean of three polarisations. The cell is made self-consistent, without spin, with a whole 1s electron or half of one taken from that O and from the cell, in the meta-GGA r²SCAN or LAK. With that density held, the empty levels are found at four special k-points. A line's energy is its level, plus the cost in total energy of the whole hole in the same functional, plus one constant for each method, which puts crystalline ZnO's highest peak at 537.6 eV, the median of seven published spectra, which span 1.1 eV. Lines are Gaussians, 1 eV wide at half height, and there are no vibrations or excitations of a second electron. Everything is for 528 to 548 eV. The edge is where the cross-section first reaches 0.25 Mb, the mean energy is weighted by it, and a peak is a maximum that stands out by 3% of the highest. An initial-state shift is the depth of r²SCAN's 1s level with no hole, less the mean in the perfect cell. For that, the levels of the half of the atoms that lie furthest from the defect are aligned with the perfect cell's. The O is the hydroxyl's, or at a vacancy the one within 4 Å whose level the vacancy changes most, up or down. It's compared with the O at the same site of the perfect film. A film's spectrum would be the mean over all its O. In, Ga and Zn count as bonded to O within 2.65, 2.35 and 2.5 Å, and to H within 2.45, 2.2 and 2.25, and H to O within 1.3.", "film's_making": "The film is modelled by 8 cubic, periodic and stoichiometric cells of 174 atoms, with no surface and no hydrogen of their own. A learned potential cooled each from a melt, at 10 K/ps from 1,900 to 700 K, at no pressure. r²SCAN relaxed the cells to zero pressure, though a cube keeps a shear stress of about 1 GPa, and aged them: it put a vacancy (neutral, and +2) or a proton at each O, or a hydride beside each metal atom, relaxed, undid that and relaxed again, and kept any form that was over 0.04 eV lower with no O–O or metal–metal bond. A wider search can still find lower ones. A sputtered or ALD film isn't made so, and its structure may differ.", "known_errors": "At three sites in r²SCAN with a whole hole, a 3×3×3 mesh in place of the four k-points changed the cross-section by 1% on average, and moved the edge and peaks by at most 0.1 eV, though a faint peak can come or go. No larger cell was tried, and no second code has repeated a spectrum.", "lab_check": "Six measured peaks of crystalline β-Ga₂O₃, In₂O₃ and Mg(OH)₂ were compared with our nearest ones. On the scale that we had fixed beforehand, from the highest peaks of ZnO and MgO, r²SCAN's with a whole hole were 1.0 eV off on average, or 30% of the peaks' spacing, which misses our bar of 15%. That matched different peaks of MgO, so after seeing the spectra we set the scale here on ZnO alone. On it the miss is 0.5 eV (15%) with a whole hole in either functional, which is no fresh test. Half a hole does as well on the oxides, but gives no separate first peak in the hydroxide. The heights weren't checked, and we found no measured spectrum of a film like these or of a defect.", "series": "O K edges: oxygen vacancies in amorphous In–Ga–Zn oxide (In:Ga:Zn = 3:2:1)", "cell": {"name": "cell 3, site 118", "atoms_with_no_defect": "In36 Ga24 Zn12 O102", "side_Å": 12.99, "film's_density_g/cm³": 6.15}, "charge": "0", "metals_about_the_vacant_site_in_the_perfect_film": "InGaZn", "atoms_within_4_Å_of_the_defect_or_described_below,_by_their_numbers_in_this_cell,_xyz_in_Å": "the vacant site: 0.00 0.00 0.00; O 125: -1.03 0.94 1.05; Zn 66: -2.06 -0.23 -0.21; O 170: 1.14 -0.79 -1.65; In 27: 1.45 1.29 -1.30; Ga 51: 0.20 0.68 2.38; O 134: 1.80 1.15 1.38; Ga 44: 1.02 -2.34 -0.54; O 169: -1.89 -0.56 -2.16; O 137: 2.06 -1.90 0.90; O 164: 0.13 -1.14 2.84; O 73: -2.35 -1.76 0.92; O 146: -0.57 -2.90 -1.18; Zn 63: -0.25 -1.19 -3.00; O 92: -0.09 1.92 -2.60; Ga 57: -2.17 2.41 0.80; O 135: -2.97 1.48 -0.57; O 89: 3.41 0.38 -0.94; O 147: -0.80 3.47 -0.23; Ga 39: -1.36 -2.21 2.49; In 0: 3.44 -0.18 1.16; O 126: 1.98 3.17 -0.57; Zn 62: -2.02 1.16 -3.12; O 131: -0.43 -3.59 1.50; Ga 52: 1.85 -2.21 2.78", "O": "atom 125", "is": "the most changed O within 4 Å", "neighbours_(and_how_many_O_each_metal_has)": "Ga at 1.83 Å (3 O), Ga at 1.88 Å (4 O), Zn at 2.01 Å (4 O)", "from_the_defect_Å": 1.74, "in_the_perfect_film": "Ga at 1.85 Å (4 O), Ga at 1.97 Å (5 O), In at 2.25 Å (6 O), In at 2.63 Å (6 O)", "moved_from_there_Å": 1.5, "initial-state_shift_in_r²SCAN_eV": 0.02, "of_which_the_change_from_the_perfect_film_eV": -0.68, "absorption_in_the_perfect_film": {"cross-section_in_Mb_at_every_0.5_eV_from_528_eV": {"r²SCAN, whole hole": "0.00 0.00 0.00 0.00 0.00 0.00 0.01 0.04 0.13 0.28 0.52 0.85 1.21 1.35 1.15 0.93 0.85 0.81 0.81 0.78 0.69 0.63 0.66 0.64 0.58 0.55 0.50 0.46 0.40 0.36 0.32 0.27 0.27 0.28 0.29 0.30 0.29 0.29 0.30 0.34 0.35", "r²SCAN, half a hole": "0.00 0.00 0.00 0.00 0.00 0.01 0.03 0.08 0.16 0.30 0.47 0.70 1.03 1.20 1.11 1.10 1.08 1.04 1.05 0.95 0.82 0.85 0.92 0.88 0.80 0.73 0.67 0.59 0.53 0.46 0.38 0.36 0.36 0.36 0.35 0.34 0.33 0.34 0.36 0.39 0.39", "LAK, whole hole": "0.00 0.00 0.00 0.00 0.00 0.00 0.01 0.05 0.13 0.27 0.52 0.85 1.21 1.34 1.14 0.91 0.83 0.79 0.79 0.74 0.63 0.59 0.62 0.60 0.55 0.54 0.50 0.45 0.41 0.36 0.31 0.26 0.26 0.28 0.28 0.28 0.28 0.28 0.30 0.33 0.34"}, "peaks_in_eV_(and_Mb)": {"r²SCAN, whole hole": "534.4 (1.35)", "r²SCAN, half a hole": "534.5 (1.20), 539.1 (0.92)", "LAK, whole hole": "534.4 (1.34)"}, "edge_eV": {"r²SCAN, whole hole": 532.43, "r²SCAN, half a hole": 532.34, "LAK, whole hole": 532.43}, "mean_energy_eV": {"r²SCAN, whole hole": 538.31, "r²SCAN, half a hole": 538.64, "LAK, whole hole": 538.29}}, "absorption_with_the_defect": {"cross-section_in_Mb_at_every_0.5_eV_from_528_eV": {"r²SCAN, whole hole": "0.00 0.00 0.00 0.00 0.00 0.01 0.04 0.11 0.25 0.41 0.54 0.63 0.67 0.78 0.81 0.72 0.74 0.94 1.02 0.94 0.76 0.59 0.48 0.50 0.56 0.59 0.59 0.55 0.50 0.45 0.43 0.47 0.51 0.50 0.47 0.49 0.48 0.46 0.46 0.43 0.39", "r²SCAN, half a hole": "0.00 0.00 0.00 0.00 0.01 0.04 0.10 0.20 0.33 0.41 0.47 0.51 0.59 0.73 0.82 0.80 0.86 1.00 1.08 1.06 0.91 0.70 0.61 0.67 0.74 0.73 0.69 0.64 0.59 0.54 0.56 0.61 0.59 0.56 0.59 0.59 0.58 0.57 0.54 0.49 0.45", "LAK, whole hole": "0.00 0.00 0.00 0.00 0.00 0.01 0.05 0.14 0.28 0.43 0.54 0.62 0.67 0.77 0.78 0.69 0.73 0.92 0.99 0.88 0.71 0.55 0.46 0.47 0.53 0.56 0.56 0.53 0.49 0.46 0.44 0.47 0.50 0.48 0.46 0.47 0.46 0.45 0.45 0.41 0.38"}, "peaks_in_eV_(and_Mb)": {"r²SCAN, whole hole": "534.8 (0.82), 536.9 (1.02), 540.7 (0.59), 544.1 (0.51)", "r²SCAN, half a hole": "537.2 (1.08), 540.2 (0.74), 543.6 (0.61), 545.2 (0.60)", "LAK, whole hole": "534.8 (0.80), 536.9 (0.99), 540.7 (0.57), 544.0 (0.50)"}, "edge_eV": {"r²SCAN, whole hole": 532.0, "r²SCAN, half a hole": 531.7, "LAK, whole hole": 531.89}, "mean_energy_eV": {"r²SCAN, whole hole": 539.23, "r²SCAN, half a hole": 539.48, "LAK, whole hole": 539.19}}, "change_from_the_perfect_film_eV": {"edge": {"r²SCAN, whole hole": -0.43, "r²SCAN, half a hole": -0.64, "LAK, whole hole": -0.54}, "mean energy": {"r²SCAN, whole hole": 0.92, "r²SCAN, half a hole": 0.84, "LAK, whole hole": 0.9}}, "run_times": ["r²SCAN ground state, with core levels and field gradients, in VASP, 2 runs (173 to 174 atoms): 928 to 1,890 s each on 16 vCPUs (AMD EPYC).", "r²SCAN single point with a core hole, and its absorption at that density, in VASP, 2 runs (173 to 174 atoms): 1,923 to 2,093 s each on 16 vCPUs (Intel Xeon).", "r²SCAN single point with half a core hole, and its absorption at that density, in VASP, 2 runs (173 to 174 atoms): 1,732 to 2,660 s each on 16 vCPUs (AMD EPYC).", "LAK single point with a core hole, and its absorption at that density, in VASP, 2 runs (173 to 174 atoms): 2,094 to 3,097 s each on 16 vCPUs (AMD EPYC, Intel Xeon).", "LAK ground state, with core levels and field gradients, in VASP, 2 runs (173 to 174 atoms): 908 to 927 s each on 16 vCPUs (AMD EPYC)."]}